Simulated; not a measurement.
{"material": "PtGe₂ on 3C-SiC(001)", "family": "contacts to silicon carbide", "design": {"semiconductor": "3C-SiC", "face": "(001)", "contact": "PtGe2"}, "name": "PtGe₂ on 3C-SiC(001)", "semiconductor": "3C-SiC", "semiconductor_face": "(001)", "contact": "PtGe2", "contact_structure": "CaCl₂ type", "contact_space_group": "Pnnm", "spin": "none, so any magnetic order is left out", "terminating_element": null, "segregated_element": null, "method": "Periodic cells of alternating semiconductor and contact, each with two interfaces and its own orientation of the contact, which takes the strain. The learned potential PET-MAD chose each cell's endings and arrangement. Our DFT code then relaxed all but the semiconductor's middle in r²SCAN (PAW, 480 eV). A barrier joins r²SCAN's Fermi level to the bulk's HSE06 band edges through the electrostatic potential in that middle, with spin–orbit coupling in the valence edge. It and the interface energy are means of the cell's two interfaces. The interface energy is against the bulk semiconductor and the strained contact, whose strain energy is the learned potential's, at the chemical potentials given, which are in the middle of any range that is left free, and against the pure element for any added atoms. That with no reservoir has each cell at the potentials that favour it least, of those that the two crystals allow. A relaxation has settled once its forces are under 0.12 eV/Å and the next step promises under 0.03 eV, or once they are under 0.35 eV/Å and two steps have gained under 0.03 eV.", "check_against_measurements": {"summary": "This method failed its comparison with measurements on such contacts. Against 8 published barriers of cleanly laid or reacted contacts on bare 6H-SiC, it was 0.39 eV off (root mean square), and 0.18 eV too high on average. Seven more, on oxygen-covered 3C-SiC, were 0.71 eV too low. Over all 15, the difference between two contacts was 0.51 eV off, which is worse than the 0.41 eV of predicting none, and had the right sign in only 12 of 23 pairs that differ by 0.2 eV or more. Most compounds, and interface energies, are unchecked. The calculated gaps are 0.11 to 0.14 eV under the measured ones in Hara's thesis (Kyoto University). So these values are this method's, and aren't known to be a real contact's.", "properties": {}}, "notes": ["every interface is clean and at 0 K; the search lets the outer 3 to 4 Å of each crystal mix, which for a reactive metal can take up most or all of the contact, as that may be only 11 Å thick", "the search is short and can miss the lowest arrangement, and the barriers have no image lowering or band bending", "the k-mesh is shifted to leave out the zone's centre, so states at a band's very edge aren't sampled; a negative barrier means that the Fermi level lies in the band, and its size is rough", "VASP supplied the band edges' small steps from the k-mesh to the true extrema, and the spin–orbit shift"], "electron_barrier_eV": 0.47, "hole_barrier_eV": 1.75, "hse06_band_gap_eV": 2.22, "interface_energy_J_per_m2": 0.82, "interface_energy_with_no_reservoir_J_per_m2": 1.55, "values_are": "means over the cells", "cells_without_a_result": 0, "barrier_standard_error_eV": 0.16, "barrier_standard_error_is": "from the 0.27 eV by which such a contact's cells usually scatter", "chemical_potentials_against_the_elements_eV": {"Si": -0.36, "C": -0.36, "Pt": -0.49, "Ge": -0.24}, "cells": [{"contact_face": "(100)", "contact_strains_percent": [3.7, -1.0], "area_angstrom2": 37.9, "formula": "C36Ge22Pt14Si40", "electron_barrier_eV": 0.4, "hole_barrier_eV": 1.82, "interface_energy_J_per_m2": 0.99, "rough_electron_barriers_at_the_semiconductors_upper_and_lower_faces_from_the_field_in_its_middle_eV": [0.69, 0.12], "k_mesh": [4, 4, 1], "largest_force_eV_per_angstrom": 0.081, "relaxation_settled": true, "thickest_mixed_layer_angstrom": 0.0, "contact_atoms": 36, "contact_atoms_over_3.6_angstrom_from_the_semiconductors": 26, "structure_from_the_learned_potential": {"lattice_angstrom": [[6.157, 0.0, 0.0], [0.0, 6.157, 0.0], [2.442, 3.06, 37.914]], "species": ["Ge", "Ge", "Ge", "Ge", "Pt", "Pt", "Ge", "Ge", "Si", "Si", "Si", "Si", "C", "C", "C", "C", "Si", "Si", "Si", "Si", "C", "C", "C", "C", "Si", "Si", "Si", "Si", "C", "C", "C", "C", "Si", "Si", "Si", "Si", "C", "C", "C", "C", "Si", "Si", "Si", "Si", "C", "C", "C", "C", "Si", "Si", "Si", "Si", "C", "C", "C", "C", "Si", "Si", "Si", "Si", "C", "C", "C", "C", "Si", "Si", "Si", "Si", "C", "C", "C", "C", "Si", "Si", "Si", "Si", "C", "C", "C", "C", "Si", "Si", "Si", "Si", "Pt", "Pt", "Pt", "Pt", "Ge", "Ge", "Ge", "Ge", "Pt", "Pt", "Ge", "Ge", "Ge", "Ge", "Pt", "Pt", "Ge", "Ge", "Ge", "Ge", "Pt", "Pt", "Ge", "Ge", "Ge", "Ge", "Pt", "Pt"], "cartesian_positions_angstrom": [[1.548, 5.688, -14.392], [4.626, 5.688, -14.392], [0.011, 2.786, -13.698], [3.09, 2.786, -13.698], [0.003, 4.906, -12.363], [3.081, 4.906, -12.363], [3.081, 1.15, -11.973], [0.002, 1.15, -11.973], [4.619, 4.656, -10.485], [1.54, 4.656, -10.485], [4.617, 1.532, -10.207], [1.539, 1.532, -10.207], [4.618, 3.142, -9.298], [1.539, 3.142, -9.297], [4.617, 6.11, -9.238], [1.539, 6.11, -9.238], [3.079, 3.114, -8.186], [0.0, 3.114, -8.185], [0.0, 6.133, -8.156], [3.079, 6.133, -8.156], [3.076, 1.551, -7.112], [-0.002, 1.55, -7.11], [-0.001, 4.614, -7.063], [3.078, 4.614, -7.064], [4.616, 1.546, -6.001], [1.538, 1.546, -6.0], [1.539, 4.614, -5.977], [4.617, 4.615, -5.976], [1.539, 0.004, -4.908], [1.539, 3.076, -4.901], [4.618, 0.005, -4.908], [4.617, 3.076, -4.901], [3.079, 3.079, -3.81], [3.079, 0.0, -3.81], [6.157, 3.079, -3.81], [6.157, 0.0, -3.81], [3.079, 4.618, -2.721], [3.079, 1.539, -2.721], [6.157, 4.618, -2.721], [6.157, 1.539, -2.721], [4.618, 1.539, -1.633], [4.618, 4.618, -1.633], [1.539, 1.539, -1.633], [1.539, 4.618, -1.633], [4.618, 3.079, -0.544], [4.618, 0.0, -0.544], [1.539, 3.079, -0.544], [1.539, 0.0, -0.544], [0.0, 0.0, 0.544], [0.0, 3.079, 0.544], [3.079, 0.0, 0.544], [3.079, 3.079, 0.544], [0.0, 1.539, 1.633], [0.0, 4.618, 1.633], [3.079, 1.539, 1.633], [3.079, 4.618, 1.633], [1.539, 4.618, 2.721], [1.539, 1.539, 2.721], [4.618, 4.618, 2.721], [4.618, 1.539, 2.721], [1.539, 0.0, 3.81], [1.539, 3.079, 3.81], [4.618, 0.0, 3.81], [4.618, 3.079, 3.81], [3.079, 3.076, 4.89], [3.079, -0.001, 4.905], [6.158, 3.076, 4.89], [6.157, -0.002, 4.906], [6.15, 4.601, 5.99], [3.07, 4.6, 5.988], [3.086, 1.552, 5.997], [0.006, 1.552, 5.997], [1.531, 4.586, 7.074], [4.609, 4.586, 7.074], [4.626, 1.565, 7.088], [1.548, 1.564, 7.087], [1.546, 6.15, 8.11], [4.625, 6.149, 8.11], [4.608, 3.083, 8.235], [1.528, 3.082, 8.235], [3.09, 6.1, 9.174], [0.012, 6.1, 9.174], [3.07, 3.132, 9.387], [6.148, 3.132, 9.387], [2.667, 1.339, 10.994], [5.746, 1.339, 10.994], [3.688, 4.89, 11.132], [0.609, 4.89, 11.132], [4.121, 2.82, 12.269], [1.042, 2.82, 12.269], [2.208, 5.654, 13.014], [5.286, 5.654, 13.014], [2.471, 1.811, 14.016], [5.549, 1.811, 14.016], [2.44, 4.11, 15.001], [5.519, 4.11, 15.001], [0.916, 1.023, 15.857], [3.994, 1.023, 15.857], [0.905, 4.887, 16.823], [3.984, 4.887, 16.823], [0.916, 2.599, 17.809], [3.995, 2.599, 17.809], [2.444, 5.67, 18.68], [5.523, 5.67, 18.68], [2.451, 1.81, 19.653], [5.529, 1.81, 19.653], [2.45, 4.095, 20.632], [5.528, 4.095, 20.632], [0.908, 1.035, 21.508], [3.987, 1.035, 21.508], [0.911, 4.898, 22.474], [3.99, 4.898, 22.474]]}, "structure_relaxed_in_r2scan": {"lattice_angstrom": [[6.157, 0.0, 0.0], [0.0, 6.157, 0.0], [2.434, 3.02, 38.069]], "species": ["Ge", "Ge", "Ge", "Ge", "Pt", "Pt", "Ge", "Ge", "Si", "Si", "Si", "Si", "C", "C", "C", "C", "Si", "Si", "Si", "Si", "C", "C", "C", "C", "Si", "Si", "Si", "Si", "C", "C", "C", "C", "Si", "Si", "Si", "Si", "C", "C", "C", "C", "Si", "Si", "Si", "Si", "C", "C", "C", "C", "Si", "Si", "Si", "Si", "C", "C", "C", "C", "Si", "Si", "Si", "Si", "C", "C", "C", "C", "Si", "Si", "Si", "Si", "C", "C", "C", "C", "Si", "Si", "Si", "Si", "C", "C", "C", "C", "Si", "Si", "Si", "Si", "Pt", "Pt", "Pt", "Pt", "Ge", "Ge", "Ge", "Ge", "Pt", "Pt", "Ge", "Ge", "Ge", "Ge", "Pt", "Pt", "Ge", "Ge", "Ge", "Ge", "Pt", "Pt", "Ge", "Ge", "Ge", "Ge", "Pt", "Pt"], "cartesian_positions_angstrom": [[1.531, 5.698, -14.484], [4.61, 5.698, -14.484], [-0.006, 2.806, -13.765], [3.073, 2.806, -13.765], [0.002, 4.889, -12.393], [3.081, 4.889, -12.393], [3.082, 1.114, -12.076], [0.003, 1.114, -12.076], [4.619, 4.632, -10.528], [1.54, 4.632, -10.528], [4.619, 1.534, -10.203], [1.54, 1.534, -10.203], [4.618, 3.137, -9.293], [1.54, 3.137, -9.293], [4.619, 6.105, -9.263], [1.54, 6.105, -9.263], [3.079, 3.11, -8.183], [0.0, 3.11, -8.183], [0.001, 6.13, -8.171], [3.079, 6.13, -8.171], [3.079, 1.544, -7.11], [0.0, 1.544, -7.11], [0.001, 4.616, -7.068], [3.079, 4.616, -7.068], [4.618, 1.542, -6.003], [1.54, 1.543, -6.003], [1.54, 4.615, -5.981], [4.618, 4.615, -5.981], [1.539, 0.003, -4.907], [1.539, 3.075, -4.903], [4.618, 0.003, -4.907], [4.618, 3.075, -4.903], [3.079, 3.079, -3.81], [3.079, 0.0, -3.81], [6.157, 3.079, -3.81], [6.157, 0.0, -3.81], [3.079, 4.618, -2.721], [3.079, 1.539, -2.721], [6.157, 4.618, -2.721], [6.157, 1.539, -2.721], [4.618, 1.539, -1.633], [4.618, 4.618, -1.633], [1.539, 1.539, -1.633], [1.539, 4.618, -1.633], [4.618, 3.079, -0.544], [4.618, 0.0, -0.544], [1.539, 3.079, -0.544], [1.539, 0.0, -0.544], [0.0, 0.0, 0.544], [0.0, 3.079, 0.544], [3.079, 0.0, 0.544], [3.079, 3.079, 0.544], [0.0, 1.539, 1.633], [0.0, 4.618, 1.633], [3.079, 1.539, 1.633], [3.079, 4.618, 1.633], [1.539, 4.618, 2.721], [1.539, 1.539, 2.721], [4.618, 4.618, 2.721], [4.618, 1.539, 2.721], [1.539, 0.0, 3.81], [1.539, 3.079, 3.81], [4.618, 0.0, 3.81], [4.618, 3.079, 3.81], [3.08, 3.077, 4.897], [3.079, 0.002, 4.911], [6.158, 3.077, 4.896], [6.158, 0.002, 4.911], [6.151, 4.605, 5.987], [3.073, 4.605, 5.987], [3.091, 1.553, 5.994], [0.013, 1.553, 5.995], [1.532, 4.59, 7.077], [4.61, 4.59, 7.078], [4.634, 1.567, 7.091], [1.556, 1.567, 7.092], [1.552, 6.153, 8.115], [4.63, 6.153, 8.115], [4.613, 3.084, 8.228], [1.535, 3.085, 8.228], [3.096, 6.113, 9.184], [0.018, 6.113, 9.184], [3.072, 3.127, 9.382], [6.151, 3.127, 9.382], [2.67, 1.347, 11.012], [5.749, 1.347, 11.012], [3.628, 4.874, 11.115], [0.55, 4.874, 11.115], [4.122, 2.815, 12.263], [1.043, 2.815, 12.263], [2.177, 5.662, 13.002], [5.256, 5.662, 13.002], [2.449, 1.815, 14.035], [5.527, 1.815, 14.035], [2.408, 4.12, 15.016], [5.487, 4.12, 15.016], [0.9, 1.047, 15.895], [3.978, 1.047, 15.895], [0.881, 4.894, 16.857], [3.96, 4.894, 16.857], [0.894, 2.606, 17.851], [3.973, 2.606, 17.851], [2.422, 5.664, 18.735], [5.501, 5.664, 18.735], [2.432, 1.81, 19.711], [5.51, 1.81, 19.711], [2.435, 4.098, 20.692], [5.513, 4.098, 20.692], [0.895, 1.018, 21.562], [3.974, 1.018, 21.562], [0.892, 4.879, 22.558], [3.97, 4.879, 22.558]]}}, {"contact_face": "(010)", "contact_strains_percent": [6.9, 3.7], "area_angstrom2": 37.9, "formula": "C40Ge16Pt13Si45", "electron_barrier_eV": 0.45, "hole_barrier_eV": 1.77, "interface_energy_J_per_m2": 0.62, "rough_electron_barriers_at_the_semiconductors_upper_and_lower_faces_from_the_field_in_its_middle_eV": [0.3, 0.61], "k_mesh": [4, 4, 1], "largest_force_eV_per_angstrom": 0.094, "relaxation_settled": true, "thickest_mixed_layer_angstrom": 0.0, "contact_atoms": 29, "contact_atoms_over_3.6_angstrom_from_the_semiconductors": 17, "structure_from_the_learned_potential": {"lattice_angstrom": [[6.157, 0.0, 0.0], [0.0, 6.157, 0.0], [1.905, 1.548, 37.809]], "species": ["Pt", "Pt", "Ge", "Ge", "Ge", "Ge", "Pt", "Pt", "Pt", "Pt", "Si", "Si", "Si", "Si", "C", "C", "C", "C", "Si", "Si", "Si", "Si", "C", "C", "C", "C", "Si", "Si", "Si", "Si", "C", "C", "C", "C", "Si", "Si", "Si", "Si", "C", "C", "C", "C", "Si", "Si", "Si", "Si", "C", "C", "C", "C", "Si", "Si", "Si", "Si", "C", "C", "C", "C", "Si", "Si", "Si", "Si", "C", "C", "C", "C", "Si", "Si", "Si", "Si", "C", "C", "C", "C", "Si", "Si", "Si", "Si", "C", "C", "C", "C", "Si", "Si", "Si", "Si", "C", "C", "C", "C", "Si", "Si", "Si", "Si", "Pt", "Si", "Pt", "Pt", "Ge", "Ge", "Ge", "Ge", "Pt", "Pt", "Ge", "Ge", "Ge", "Ge", "Pt", "Pt", "Ge", "Ge", "Ge", "Ge"], "cartesian_positions_angstrom": [[5.989, 3.089, -15.319], [5.983, 0.011, -15.327], [1.813, 1.549, -14.577], [1.815, 4.633, -14.581], [4.599, 6.164, -13.254], [4.593, 3.086, -13.253], [2.918, 4.628, -12.226], [2.918, 1.545, -12.225], [0.108, 4.623, -12.112], [0.108, 1.55, -12.112], [4.581, 4.625, -10.422], [4.581, 1.546, -10.421], [1.58, 4.622, -10.294], [1.58, 1.544, -10.294], [4.613, 0.006, -9.306], [4.612, 3.085, -9.306], [1.539, 3.084, -9.219], [1.539, 6.162, -9.22], [6.14, 3.083, -8.174], [6.14, 0.004, -8.174], [3.094, 3.083, -8.166], [3.094, 0.004, -8.167], [6.145, 4.622, -7.088], [6.145, 1.543, -7.088], [3.089, 4.622, -7.083], [3.089, 1.543, -7.083], [1.538, 4.62, -5.996], [1.538, 1.541, -5.996], [4.618, 1.542, -5.982], [4.618, 4.62, -5.982], [1.538, 0.002, -4.908], [1.538, 3.08, -4.908], [4.618, 0.002, -4.898], [4.618, 3.08, -4.898], [3.079, 3.079, -3.81], [3.079, 0.0, -3.81], [6.157, 3.079, -3.81], [6.157, 0.0, -3.81], [3.079, 4.618, -2.721], [3.079, 1.539, -2.721], [6.157, 4.618, -2.721], [6.157, 1.539, -2.721], [4.618, 1.539, -1.633], [4.618, 4.618, -1.633], [1.539, 1.539, -1.633], [1.539, 4.618, -1.633], [4.618, 3.079, -0.544], [4.618, 0.0, -0.544], [1.539, 3.079, -0.544], [1.539, 0.0, -0.544], [0.0, 0.0, 0.544], [0.0, 3.079, 0.544], [3.079, 0.0, 0.544], [3.079, 3.079, 0.544], [0.0, 1.539, 1.633], [0.0, 4.618, 1.633], [3.079, 1.539, 1.633], [3.079, 4.618, 1.633], [1.539, 4.618, 2.721], [1.539, 1.539, 2.721], [4.618, 4.618, 2.721], [4.618, 1.539, 2.721], [1.539, 0.0, 3.81], [1.539, 3.079, 3.81], [4.618, 0.0, 3.81], [4.618, 3.079, 3.81], [3.078, 3.076, 4.894], [3.078, -0.002, 4.895], [6.158, 3.076, 4.898], [6.158, -0.002, 4.899], [3.076, 4.615, 5.984], [3.077, 1.537, 5.988], [0.003, 4.614, 5.993], [0.002, 1.537, 5.996], [4.613, 4.614, 7.067], [4.613, 1.535, 7.074], [1.546, 4.613, 7.078], [1.545, 1.536, 7.081], [4.61, 6.148, 8.162], [4.609, 3.079, 8.167], [1.548, 6.152, 8.178], [1.551, 3.076, 8.181], [6.148, 6.147, 9.236], [6.15, 3.078, 9.238], [3.09, 6.145, 9.269], [3.09, 3.079, 9.28], [6.136, 1.534, 10.307], [6.146, 4.613, 10.326], [3.112, 1.524, 10.371], [3.086, 4.622, 10.398], [1.526, 1.507, 11.339], [1.508, 4.618, 11.437], [4.653, 4.612, 11.481], [4.66, 1.546, 11.5], [1.397, 2.96, 13.145], [1.07, 0.106, 13.193], [4.718, 3.104, 13.304], [4.86, 6.134, 13.323], [2.866, 4.758, 14.288], [3.041, 1.454, 14.382], [5.887, 3.104, 15.658], [5.89, 6.153, 15.803], [1.712, 1.578, 16.5], [1.721, 4.615, 16.508], [3.709, 3.103, 17.213], [3.657, 0.007, 17.243], [0.626, 1.569, 18.764], [0.632, 4.624, 18.776], [4.808, 3.099, 19.479], [4.813, 0.021, 19.482], [2.827, 1.561, 20.197], [2.832, 4.633, 20.206], [5.921, 3.096, 21.734], [5.924, 0.015, 21.732]]}, "structure_relaxed_in_r2scan": {"lattice_angstrom": [[6.157, 0.0, 0.0], [0.0, 6.157, 0.0], [2.065, 1.56, 37.88]], "species": ["Pt", "Pt", "Ge", "Ge", "Ge", "Ge", "Pt", "Pt", "Pt", "Pt", "Si", "Si", "Si", "Si", "C", "C", "C", "C", "Si", "Si", "Si", "Si", "C", "C", "C", "C", "Si", "Si", "Si", "Si", "C", "C", "C", "C", "Si", "Si", "Si", "Si", "C", "C", "C", "C", "Si", "Si", "Si", "Si", "C", "C", "C", "C", "Si", "Si", "Si", "Si", "C", "C", "C", "C", "Si", "Si", "Si", "Si", "C", "C", "C", "C", "Si", "Si", "Si", "Si", "C", "C", "C", "C", "Si", "Si", "Si", "Si", "C", "C", "C", "C", "Si", "Si", "Si", "Si", "C", "C", "C", "C", "Si", "Si", "Si", "Si", "Pt", "Si", "Pt", "Pt", "Ge", "Ge", "Ge", "Ge", "Pt", "Pt", "Ge", "Ge", "Ge", "Ge", "Pt", "Pt", "Ge", "Ge", "Ge", "Ge"], "cartesian_positions_angstrom": [[5.816, 3.091, -15.433], [5.816, -0.01, -15.433], [1.62, 1.539, -14.512], [1.653, 4.618, -14.532], [4.617, 6.21, -13.259], [4.616, 3.023, -13.258], [2.921, 4.617, -12.243], [2.899, 1.538, -12.225], [0.1, 4.614, -12.141], [0.136, 1.537, -12.136], [4.577, 4.615, -10.424], [4.583, 1.537, -10.441], [1.573, 4.614, -10.314], [1.569, 1.537, -10.295], [4.61, 0.0, -9.31], [4.61, 3.073, -9.308], [1.536, 3.079, -9.232], [1.536, 6.151, -9.235], [6.135, 3.078, -8.182], [6.135, -0.004, -8.185], [3.091, 3.077, -8.175], [3.091, -0.003, -8.178], [6.145, 4.617, -7.087], [6.148, 1.536, -7.09], [3.086, 4.617, -7.084], [3.085, 1.536, -7.085], [1.536, 4.616, -6.0], [1.536, 1.539, -6.0], [4.617, 1.539, -5.99], [4.617, 4.616, -5.988], [1.539, -0.001, -4.906], [1.539, 3.078, -4.904], [4.619, -0.0, -4.898], [4.619, 3.077, -4.897], [3.079, 3.079, -3.81], [3.079, 0.0, -3.81], [6.157, 3.079, -3.81], [6.157, 0.0, -3.81], [3.079, 4.618, -2.721], [3.079, 1.539, -2.721], [6.157, 4.618, -2.721], [6.157, 1.539, -2.721], [4.618, 1.539, -1.633], [4.618, 4.618, -1.633], [1.539, 1.539, -1.633], [1.539, 4.618, -1.633], [4.618, 3.079, -0.544], [4.618, 0.0, -0.544], [1.539, 3.079, -0.544], [1.539, 0.0, -0.544], [0.0, 0.0, 0.544], [0.0, 3.079, 0.544], [3.079, 0.0, 0.544], [3.079, 3.079, 0.544], [0.0, 1.539, 1.633], [0.0, 4.618, 1.633], [3.079, 1.539, 1.633], [3.079, 4.618, 1.633], [1.539, 4.618, 2.721], [1.539, 1.539, 2.721], [4.618, 4.618, 2.721], [4.618, 1.539, 2.721], [1.539, 0.0, 3.81], [1.539, 3.079, 3.81], [4.618, 0.0, 3.81], [4.618, 3.079, 3.81], [3.079, 3.079, 4.899], [3.078, -0.001, 4.898], [6.157, 3.079, 4.902], [6.157, -0.0, 4.902], [3.077, 4.618, 5.992], [3.076, 1.539, 5.99], [-0.0, 4.617, 5.999], [0.0, 1.54, 5.999], [4.613, 4.619, 7.082], [4.612, 1.54, 7.082], [1.543, 4.619, 7.086], [1.543, 1.541, 7.086], [4.612, 6.158, 8.179], [4.609, 3.08, 8.175], [1.545, 6.159, 8.18], [1.546, 3.08, 8.184], [6.156, 6.157, 9.258], [6.149, 3.082, 9.255], [3.081, 6.157, 9.28], [3.084, 3.081, 9.285], [6.143, 1.546, 10.336], [6.145, 4.615, 10.342], [3.092, 1.533, 10.385], [3.088, 4.626, 10.392], [1.525, 1.553, 11.402], [1.522, 4.608, 11.423], [4.639, 4.62, 11.492], [4.64, 1.543, 11.494], [1.371, 3.055, 13.21], [1.07, 0.03, 13.166], [4.701, 3.086, 13.3], [4.871, 6.154, 13.332], [2.894, 4.783, 14.303], [2.958, 1.427, 14.33], [5.804, 3.103, 15.677], [5.867, 6.163, 15.772], [1.693, 1.589, 16.496], [1.694, 4.611, 16.508], [3.676, 3.102, 17.234], [3.616, 0.021, 17.275], [0.61, 1.567, 18.776], [0.608, 4.634, 18.782], [4.784, 3.099, 19.484], [4.811, 0.023, 19.495], [2.808, 1.555, 20.189], [2.81, 4.647, 20.19], [5.892, 3.1, 21.746], [5.866, 0.022, 21.769]]}}, {"contact_face": "(001)", "contact_strains_percent": [6.9, -1.0], "area_angstrom2": 37.9, "formula": "C40Ge18Pt13Si44", "electron_barrier_eV": 0.55, "hole_barrier_eV": 1.67, "interface_energy_J_per_m2": 0.84, "rough_electron_barriers_at_the_semiconductors_upper_and_lower_faces_from_the_field_in_its_middle_eV": [0.63, 0.46], "k_mesh": [4, 4, 1], "largest_force_eV_per_angstrom": 0.088, "relaxation_settled": true, "thickest_mixed_layer_angstrom": 0.0, "contact_atoms": 31, "contact_atoms_over_3.6_angstrom_from_the_semiconductors": 21, "structure_from_the_learned_potential": {"lattice_angstrom": [[6.157, 0.0, 0.0], [0.0, 6.157, 0.0], [-0.704, 0.184, 38.358]], "species": ["Ge", "Ge", "Pt", "Pt", "Ge", "Ge", "Ge", "Ge", "Pt", "Pt", "Pt", "Si", "Si", "Si", "Si", "C", "C", "C", "C", "Si", "Si", "Si", "Si", "C", "C", "C", "C", "Si", "Si", "Si", "Si", "C", "C", "C", "C", "Si", "Si", "Si", "Si", "C", "C", "C", "C", "Si", "Si", "Si", "Si", "C", "C", "C", "C", "Si", "Si", "Si", "Si", "C", "C", "C", "C", "Si", "Si", "Si", "Si", "C", "C", "C", "C", "Si", "Si", "Si", "Si", "C", "C", "C", "C", "Si", "Si", "Si", "Si", "C", "C", "C", "C", "Si", "Si", "Si", "Si", "C", "C", "C", "C", "Si", "Si", "Si", "Si", "Pt", "Pt", "Ge", "Pt", "Ge", "Ge", "Pt", "Ge", "Pt", "Ge", "Ge", "Ge", "Ge", "Pt", "Pt", "Ge", "Ge", "Ge", "Ge", "Pt"], "cartesian_positions_angstrom": [[5.569, 2.253, -18.018], [3.526, 3.81, -17.968], [4.56, 6.109, -17.888], [1.45, 3.019, -16.778], [2.593, 0.762, -16.519], [0.383, 5.312, -16.484], [5.612, 2.235, -15.113], [3.724, 3.845, -15.002], [4.629, 6.139, -14.554], [1.543, 6.15, -14.259], [1.552, 3.087, -14.112], [3.122, 0.016, -12.59], [6.114, 6.149, -12.589], [5.976, 3.078, -12.497], [3.261, 3.096, -12.476], [6.125, 1.512, -11.445], [6.122, 4.642, -11.441], [3.111, 1.525, -11.44], [3.107, 4.661, -11.435], [1.537, 1.538, -10.386], [1.538, 4.634, -10.383], [4.616, 4.644, -10.323], [4.62, 1.526, -10.326], [1.538, 3.085, -9.292], [1.537, 0.008, -9.274], [4.617, 3.084, -9.259], [4.618, 0.007, -9.227], [3.072, 3.082, -8.178], [0.006, 3.083, -8.177], [3.07, 0.004, -8.164], [0.008, 0.006, -8.163], [0.004, 4.619, -7.08], [3.073, 4.618, -7.081], [3.073, 1.546, -7.08], [0.004, 1.547, -7.079], [4.618, 4.618, -5.993], [4.617, 1.543, -5.992], [1.539, 4.618, -5.987], [1.539, 1.544, -5.986], [1.539, 0.002, -4.9], [1.539, 3.08, -4.898], [4.618, 0.002, -4.904], [4.617, 3.08, -4.902], [3.079, 3.079, -3.81], [3.079, 0.0, -3.81], [6.157, 3.079, -3.81], [6.157, 0.0, -3.81], [3.079, 4.618, -2.721], [3.079, 1.539, -2.721], [6.157, 4.618, -2.721], [6.157, 1.539, -2.721], [4.618, 1.539, -1.633], [4.618, 4.618, -1.633], [1.539, 1.539, -1.633], [1.539, 4.618, -1.633], [4.618, 3.079, -0.544], [4.618, 0.0, -0.544], [1.539, 3.079, -0.544], [1.539, 0.0, -0.544], [0.0, 0.0, 0.544], [0.0, 3.079, 0.544], [3.079, 0.0, 0.544], [3.079, 3.079, 0.544], [0.0, 1.539, 1.633], [0.0, 4.618, 1.633], [3.079, 1.539, 1.633], [3.079, 4.618, 1.633], [1.539, 4.618, 2.721], [1.539, 1.539, 2.721], [4.618, 4.618, 2.721], [4.618, 1.539, 2.721], [1.539, 0.0, 3.81], [1.539, 3.079, 3.81], [4.618, 0.0, 3.81], [4.618, 3.079, 3.81], [3.079, 3.076, 4.899], [3.081, -0.006, 4.898], [6.158, 3.086, 4.904], [6.155, -0.007, 4.9], [6.155, 1.535, 5.976], [3.078, 1.534, 5.984], [3.084, 4.613, 5.994], [6.156, 4.624, 6.014], [1.532, 1.515, 7.062], [4.623, 1.543, 7.064], [1.558, 4.614, 7.094], [4.604, 4.624, 7.111], [1.513, 3.057, 8.127], [4.614, 0.025, 8.171], [4.607, 3.074, 8.188], [1.578, 6.143, 8.196], [0.004, 6.111, 9.218], [3.02, 2.788, 9.216], [0.011, 3.028, 9.258], [3.12, 0.402, 9.308], [6.055, 4.613, 10.971], [0.254, 1.405, 11.007], [2.436, 4.096, 11.28], [3.665, 0.055, 11.611], [4.551, 2.651, 11.994], [1.886, 0.972, 13.111], [0.915, 3.262, 13.234], [5.937, 5.661, 13.27], [3.863, 0.161, 14.57], [4.899, 2.477, 14.593], [2.847, 4.014, 14.597], [5.9, 5.529, 16.077], [1.832, 0.901, 16.05], [0.763, 3.212, 16.046], [3.864, 0.129, 17.483], [2.829, 3.979, 17.47], [4.884, 2.438, 17.494], [5.89, 5.54, 18.992], [1.835, 0.883, 18.961], [0.793, 3.217, 18.854]]}, "structure_relaxed_in_r2scan": {"lattice_angstrom": [[6.157, 0.0, 0.0], [0.0, 6.157, 0.0], [-0.437, 0.283, 38.359]], "species": ["Ge", "Ge", "Pt", "Pt", "Ge", "Ge", "Ge", "Ge", "Pt", "Pt", "Pt", "Si", "Si", "Si", "Si", "C", "C", "C", "C", "Si", "Si", "Si", "Si", "C", "C", "C", "C", "Si", "Si", "Si", "Si", "C", "C", "C", "C", "Si", "Si", "Si", "Si", "C", "C", "C", "C", "Si", "Si", "Si", "Si", "C", "C", "C", "C", "Si", "Si", "Si", "Si", "C", "C", "C", "C", "Si", "Si", "Si", "Si", "C", "C", "C", "C", "Si", "Si", "Si", "Si", "C", "C", "C", "C", "Si", "Si", "Si", "Si", "C", "C", "C", "C", "Si", "Si", "Si", "Si", "C", "C", "C", "C", "Si", "Si", "Si", "Si", "Pt", "Pt", "Ge", "Pt", "Ge", "Ge", "Pt", "Ge", "Pt", "Ge", "Ge", "Ge", "Ge", "Pt", "Pt", "Ge", "Ge", "Ge", "Ge", "Pt"], "cartesian_positions_angstrom": [[5.333, 2.146, -18.098], [3.325, 3.698, -17.958], [4.363, 5.991, -17.956], [1.234, 2.876, -16.902], [2.58, 0.813, -16.512], [0.173, 5.096, -16.343], [5.815, 2.019, -15.175], [4.161, 3.633, -14.467], [4.733, 6.022, -14.479], [1.563, 6.146, -14.362], [1.674, 3.102, -14.226], [3.112, 0.008, -12.61], [6.178, 6.148, -12.577], [6.13, 3.108, -12.578], [3.078, 3.09, -12.405], [6.138, 1.542, -11.49], [6.147, 4.636, -11.46], [3.108, 1.51, -11.439], [3.092, 4.666, -11.42], [1.533, 1.536, -10.382], [1.536, 4.64, -10.365], [4.626, 4.64, -10.346], [4.634, 1.534, -10.352], [1.539, 3.084, -9.289], [1.532, 0.013, -9.267], [4.624, 3.084, -9.272], [4.63, 0.01, -9.25], [3.079, 3.083, -8.185], [0.004, 3.084, -8.179], [3.078, 0.009, -8.176], [0.004, 0.009, -8.164], [0.004, 4.621, -7.084], [3.077, 4.622, -7.09], [3.078, 1.547, -7.087], [0.003, 1.549, -7.081], [4.618, 4.62, -5.995], [4.618, 1.544, -5.993], [1.542, 4.619, -5.992], [1.541, 1.545, -5.99], [1.54, 0.002, -4.903], [1.54, 3.082, -4.899], [4.618, 0.002, -4.904], [4.617, 3.082, -4.902], [3.079, 3.079, -3.81], [3.079, 0.0, -3.81], [6.157, 3.079, -3.81], [6.157, 0.0, -3.81], [3.079, 4.618, -2.721], [3.079, 1.539, -2.721], [6.157, 4.618, -2.721], [6.157, 1.539, -2.721], [4.618, 1.539, -1.633], [4.618, 4.618, -1.633], [1.539, 1.539, -1.633], [1.539, 4.618, -1.633], [4.618, 3.079, -0.544], [4.618, 0.0, -0.544], [1.539, 3.079, -0.544], [1.539, 0.0, -0.544], [0.0, 0.0, 0.544], [0.0, 3.079, 0.544], [3.079, 0.0, 0.544], [3.079, 3.079, 0.544], [0.0, 1.539, 1.633], [0.0, 4.618, 1.633], [3.079, 1.539, 1.633], [3.079, 4.618, 1.633], [1.539, 4.618, 2.721], [1.539, 1.539, 2.721], [4.618, 4.618, 2.721], [4.618, 1.539, 2.721], [1.539, 0.0, 3.81], [1.539, 3.079, 3.81], [4.618, 0.0, 3.81], [4.618, 3.079, 3.81], [3.078, 3.08, 4.903], [3.08, -0.002, 4.901], [6.158, 3.088, 4.906], [6.152, -0.006, 4.9], [6.151, 1.535, 5.977], [3.075, 1.537, 5.987], [3.08, 4.618, 5.999], [6.152, 4.627, 6.013], [1.526, 1.52, 7.066], [4.62, 1.546, 7.071], [1.551, 4.623, 7.1], [4.601, 4.629, 7.116], [1.505, 3.064, 8.124], [4.613, 0.027, 8.176], [4.601, 3.078, 8.201], [1.566, 6.152, 8.21], [-0.008, 6.122, 9.233], [3.005, 2.776, 9.205], [0.011, 3.052, 9.247], [3.117, 0.384, 9.308], [6.097, 4.61, 10.986], [0.237, 1.457, 11.015], [2.467, 4.061, 11.264], [3.728, 0.007, 11.588], [4.584, 2.682, 12.082], [1.958, 0.942, 13.067], [0.971, 3.24, 13.228], [5.977, 5.64, 13.272], [3.91, 0.148, 14.578], [4.952, 2.456, 14.623], [2.911, 4.011, 14.531], [5.965, 5.511, 16.065], [1.879, 0.872, 16.016], [0.83, 3.185, 16.001], [3.904, 0.097, 17.477], [2.88, 3.944, 17.479], [4.94, 2.406, 17.474], [5.973, 5.466, 19.051], [1.868, 0.862, 18.941], [0.855, 3.171, 18.766]]}}], "notes_on_the_results": {"notes": ["the search could add or remove atoms at the chemical potentials given, as if from a reservoir, and the interface energy includes what that gained; had the two crystals been their only source, with pure elements left over, the same cells would give 1.55 J/m², or less if those elements reacted in turn"]}, "run_times": ["structure search with the learned potential PET-MAD, 3 runs (112 to 115 atoms): 516 to 570 s each on 16 vCPUs (AMD EPYC).", "r²SCAN relaxation in our DFT code, 3 runs (112 to 115 atoms): 107 to 570 s each on 16 vCPUs (Intel Xeon).", "r²SCAN single point in our DFT code (112 atoms): 203 s on 16 vCPUs (AMD EPYC).", "r²SCAN single point in our DFT code, 2 runs (114 to 115 atoms): 71 to 117 s each on 16 vCPUs (Intel Xeon)."]}